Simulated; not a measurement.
{"fragment": "IrF6", "formula": "IrF6", "covered_by": "O*, 8 in the cell, or 7.8 a nm²", "face": "Ir(111)", "about": "Part of a network of reactions for the thermal atomic layer deposition of Ir on itself. The slab was cut from the crystal at rev-vdW-DF2's lattice (a = 3.859 Å), and is 11.1 Å thick, with its lowest 67% of atoms held. In rev-vdW-DF2's tests of this slab with Cl, CO and an adatom, a finer k-mesh than the energies' moved an energy of adsorption by up to 0.02 eV (1.0%), a wider cell (where the site was the same) by 0.05 eV (2.3%), and more held layers by 0.06 eV (2.9%), where the percentages are of those energies' mean size.", "method": "Plane-wave PAW DFT in our DFT code. rev-vdW-DF2 made the structures and vibrations, from starts that learned potentials proposed, and r²SCAN+rVV10, optB88-vdW and RPBE are single points on those structures. optB88-vdW is close kin to rev-vdW-DF2, so their agreement shows little. RPBE has no dispersion, so it binds large fragments too weakly, to the slab and to each other. A star marks what is adsorbed. Energies are electronic, with no zero-point energy unless they say so. PET-MAD ran with D3 dispersion. The slab is Ir96, with its lowest 64 atoms held, in a cell of 1.03 nm² by 27.5 Å, with a dipole correction. Its k-mesh is 2×2 shifted for structures and 3×3 shifted for energies, which are extrapolated from a Gaussian smearing of 0.2 eV. Each energy had a search for lower electronic states. rev-vdW-DF2's also tested for a magnet, and the other methods have spin only where it found one. In a bond or a structure the slab's atoms are marked (s) and the layer's (l), and z is from the slab's highest atom under the layer alone. Atoms count as bonded within 1.22 times the sum of their covalent radii plus 0.1 Å, and hollows of different stacking aren't told apart. Wavenumbers are with the slab held still, so by the reduced mass the stretch of a bond to one of its atoms is too low, by up to about half where that atom is much the lighter. The layer is held still too, so the stretch of a heavy atom's bond to one of its light atoms can be several times too low. The layer's copies are spectators, and whatever the equation names is added to them. Every structure has that same count, which stay whole on the slab but are arranged anew, and its energy is taken against the layer alone, as its own search arranged it, which needn't be the lowest way. What is added can squeeze the spectators into the rest of a small cell, which can cost more than on a wide face at this coverage. Only a metal atom that is added, bare or in a complex, may bond to spectators, and not if one of its ligands is their like. Any other bond to one counts as another species, and so as another step. Whether such a layer would form, or last at a process's temperature, isn't tested here.", "the_layer_alone_in_rev-vdW-DF2": {"copies_by_their_bonds": {"O to 3 Ir": 8}}, "known_errors": ["Against 9 binding energies of H, O and small molecules on Ru, Rh and Ir, derived from measurements, the mean absolute error was 0.33 eV (29% of the mean size) in rev-vdW-DF2, 0.49 (43%) in r²SCAN+rVV10, 0.33 (29%) in optB88-vdW and 0.29 (25%) in RPBE. In rev-vdW-DF2, all of them were too strong. RPBE's error is mostly that of NH₃ and two alkanes, which it binds too weakly or not at all. In rev-vdW-DF2, 7 differences between them of over 0.2 eV (0.61 on average) were 25% off, and 100% had the right sign. So rev-vdW-DF2 missed our pass mark (0.2 eV and 25%, with differences under 50% off and 85% right in sign). Trends between faces are barely tested. No measured case had a halogen, a precursor or a large ligand, or was on Mo or a compound.", "In all 26 whole reactions that were checked against tabulated enthalpies (of metal halides, carbonyls and RuO₄), all four methods put the way from the gaseous precursor to the film too far uphill, by a mean 1.6 to 1.9 eV a molecule (47% to 57% of the mean size). Their spread doesn't show this error, and how it's shared among the steps is unknown.", "That check is of clean faces. Among spectators only two values were checked, water's binding among O on Ru and CO's barrier to burning among O on Rh (with 0.44 of a layer, against the measured 0.5), and the mean absolute error was 0.18 eV (20% of the mean size) in rev-vdW-DF2, 0.33 (37%) in r²SCAN+rVV10, 0.18 (21%) in optB88-vdW and 0.27 (30%) in RPBE. These are too few for a pass.", "A lower arrangement may exist. A fragment that is no step's reactant has seldom had such a start.", "Of 161 random states and tops on covered faces, a search twice as long from another seed found one lower by over 0.1 eV for 29 (18%), by 1.12 eV at most, and only a higher one for 25. It found one for 1 of the 2 that had none.", "In 14 random cases with no spin in the narrower cells, VASP's r²SCAN+rVV10 gave the saddles' heights over their two ends within 0.008 eV of this program's on average (1.0% of their mean size), and 0.04 eV at worst."], "search": "The learned potential PET-MAD relaxed 56 starts, and then 72 changes to the lowest. The starts brought the free molecule down onto the layer or into a hole in it, or took its poses from the clean face, so a lower form may lie behind a barrier. One more had DFT's state on the clean face, held while the spectators settled. Another learned potential relaxed the lowest again. DFT relaxed 5 of the proposed structures.", "reaction": "IrF6(g) → IrF6*", "its_energy_eV": {"covered": {"rev-vdW-DF2": -1.55, "r²SCAN+rVV10": -2.15, "optB88-vdW": -1.71, "RPBE": -0.27, "range": "1.88 eV, 132% of their mean size (0.60 eV without RPBE)", "signs": "agree"}, "clean": {"rev-vdW-DF2": -2.34, "r²SCAN+rVV10": -2.91, "optB88-vdW": -2.52, "RPBE": -1.21}}, "rise_from_the_clean_face_eV": {"rev-vdW-DF2": 0.79, "r²SCAN+rVV10": 0.76, "optB88-vdW": 0.81, "RPBE": 0.94, "range": "0.18 eV, 22% of their mean size (0.05 eV without RPBE)", "signs": "agree"}, "entrance": "PET-MAD pressed the molecule through the layer onto the slab and lifted it off in several ways, and DFT relaxed only the highest point of the lowest one or two, with the height of its centre held and springs that keep its bonds from stretching far, which can raise it. A point whose layer then moved by over 0.8 Å is passed over, so the easiest way in may be lower. It lay 2.7 Å from the slab, and at -0.19 eV against the free molecule in rev-vdW-DF2. So no clear barrier over the gas was seen, but the potential may hide one further in. In rev-vdW-DF2 it takes 0.7 eV/Å to hold it there, so it's on a steep slope, and the top lies elsewhere.", "in_rev-vdW-DF2": {"bonded": "F to 1 Ir (×3)", "bonded_on_the_clean_face": "F to 1 Ir (×3)", "bonds_to_the_slab_Å": {"F3–Ir(s)": [2.15], "F6–Ir(s)": [2.15], "F7–Ir(s)": [2.15]}, "own_bonds_Å": {"Ir1–F2": 1.88, "Ir1–F3": 2.0, "Ir1–F4": 1.88, "Ir1–F5": 1.88, "Ir1–F6": 2.0, "Ir1–F7": 2.0}, "bader_charge_e": -0.99, "bader_charges_e": {"Ir1": 2.17, "F2": -0.47, "F3": -0.58, "F4": -0.47, "F5": -0.47, "F6": -0.58, "F7": -0.58}, "work_function_eV": {"the_layer_alone": 6.22, "with_it": 7.56}, "moment_of_the_cell_μB": 1.41, "wavenumbers_cm-1": "41 42 75 83 112 113 181 181 193 207 207 225 310 320 321 434 435 443 615 615 653", "to_the_nearest_spectators_Å": ["F7–O(l) 3.14", "F3–O(l) 3.14", "F3–O(l) 3.17"], "structure_Å": "Ir1 0.00 0.00 3.23; F2 0.01 -1.56 4.28; F3 1.40 -0.82 2.05; F4 -1.35 0.79 4.27; F5 1.36 0.79 4.26; F6 -1.41 -0.81 2.06; F7 -0.01 1.62 2.05; Ir(s) 1.34 -0.79 -0.10; Ir(s) -1.37 -0.79 -0.09; Ir(s) -0.01 1.56 -0.10; O(l) -2.63 3.16 1.26; O(l) 1.42 -3.86 1.25; O(l) 4.03 0.74 1.23"}, "run_times": ["a search for a fragment's layers with the learned potential PET-MAD (114 atoms): 1,346 s on 16 vCPUs (AMD EPYC).", "anneals by molecular dynamics, and relaxations with a learned potential, and not DFT (104 atoms): 141 s on one shared H100.", "relaxations with a learned potential, and not DFT, 2 runs (104 to 111 atoms): 1 to 2 s each on one shared H100.", "rev-vdW-DF2 relaxation of a slab in our DFT code, 9 runs (104 to 111 atoms): 69 to 957 s each on 16 vCPUs (AMD EPYC, Intel Xeon).", "rev-vdW-DF2 single point on a slab in our DFT code, with a search for lower electronic states, 4 runs (104 atoms): 40 to 488 s each on 16 vCPUs (AMD EPYC, Intel Xeon).", "a search for a fragment's poses with the learned potential PET-MAD (103 atoms): 430 s on 16 vCPUs (AMD EPYC).", "a search for a fragment's poses among spectators with the learned potential PET-MAD (111 atoms): 692 s on 16 vCPUs (Intel Xeon).", "a search for spectators' places around a held fragment with the learned potential PET-MAD (111 atoms): 69 s on 16 vCPUs (AMD EPYC).", "r²SCAN+rVV10 single point on a slab in our DFT code, with a search for lower electronic states, 2 runs (104 atoms): 213 to 360 s each on 16 vCPUs (AMD EPYC, Intel Xeon).", "optB88-vdW single point on a slab in our DFT code, with a search for lower electronic states, 2 runs (104 atoms): 60 to 115 s each on 16 vCPUs (AMD EPYC).", "RPBE single point on a slab in our DFT code, with a search for lower electronic states, 2 runs (104 atoms): 47 to 72 s each on 16 vCPUs (AMD EPYC).", "rev-vdW-DF2 single point on a slab in our DFT code, with a search for lower electronic states, 2 runs (111 atoms): 337 to 387 s each on 32 vCPUs (AMD EPYC).", "rev-vdW-DF2 force constants of an adsorbate by finite differences in our DFT code, 2 runs (111 atoms): 1,238 to 1,398 s each on 16 vCPUs (AMD EPYC).", "r²SCAN+rVV10 single point on a slab in our DFT code, with a search for lower electronic states, 2 runs (111 atoms): 1,179 to 3,035 s each on 32 vCPUs (AMD EPYC, Intel Xeon).", "optB88-vdW single point on a slab in our DFT code, with a search for lower electronic states, 2 runs (111 atoms): 241 to 319 s each on 32 vCPUs (AMD EPYC, Intel Xeon).", "RPBE single point on a slab in our DFT code, with a search for lower electronic states, 2 runs (111 atoms): 214 to 294 s each on 32 vCPUs (AMD EPYC).", "rev-vdW-DF2 relaxation with a molecule's height held in our DFT code, with the learned potential PET-MAD choosing the steps, 2 runs (111 atoms): 407 to 1,653 s each on 16 vCPUs (Intel Xeon)."]}